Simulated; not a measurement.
{"formula": "LaNiCu", "space_group": "C2/m", "property": "Bader charges", "method": {"name": "r²SCAN, with Bader's analysis of the density", "program": "our DFT code", "known_error": "In our tests on over 100 crystals, our DFT code's and VASP's mean charges of an element differed by 0.01 e in the median, and by about 0.3 e at most, in perchlorates, where our DFT code's match a calculation with all the electrons."}, "notes": ["A Bader charge is not an oxidation state: in a salt it's usually smaller, and in an alloy it also counts how the atoms share the space.", "Our own script averages the atoms' charges, and gives any maximum of the density on a bond between two like atoms of a non-metal or metalloid to those atoms.", "Electrons between the atoms, as in an electride, count as an atom's unless the density has a maximum there."], "values": {"mean_charges_e": {"La": 1.27, "Ni": -0.75, "Cu": -0.53}, "mean_basin_volumes_Å3": {"La": 22.5, "Ni": 16.9, "Cu": 17.7}}, "structure": {"cell": {"a": 10.049, "b": 3.951, "c": 6.911, "beta": 123.72}, "sites": [["La", "4i", 0.064, 0, 0.2973], ["Ni", "4i", 0.3591, 0, 0.3238], ["Cu", "4i", 0.286, 0, 0.9158]], "relaxed_in": "r²SCAN", "starting_structure": "a calculated one from the Alexandria database"}, "ground_state": {"method": "r²SCAN", "program": "our DFT code", "energy_above_hull_meV_per_atom": 15, "magnetic_order": "none"}, "notes_on_the_results": {"notes": ["The remaining notes are on the crystal's structure and ground state.", "Another structure of this formula, one built by analogy with a form of ThNiCu, in space group Pmma, lies 8 meV per atom below the crystal."]}, "run_times": {"this_property": ["Our DFT code, r²SCAN single point with Bader charges (6 atoms, 756 k-points): 68 s on 4 vCPUs (Intel Xeon)."]}}